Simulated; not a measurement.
{"formula": "Y2O2Se", "space_group": "I4/mmm", "property": "effective masses", "method": {"name": "r²SCAN without spin–orbit coupling or phonons, as the bare bands' conductivity masses, averaged over each edge's carriers at 300 K", "program": "The DFT code and BoltzTraP2 26.3.1", "known_error": "In our tests against HSE06 with spin–orbit coupling, r²SCAN's mean masses were 8% off for the electrons of 12 semiconductors and 13% off for the holes of nine, which were mostly too light."}, "notes": ["A carrier's mass is the harmonic mean over directions.", "The distance to the next band is the least at one k-point, among the states within 0.1 eV of the edge.", "Values are capped at 50 mₑ. A heavier mass is only rough, and the interpolation's noise can make it far too light.", "Coordinates of k are in the reciprocal axes of the conventional cell.", "The remaining notes are on the crystal's structure and ground state.", "The gap in r²SCAN is typically 20 to 30% too narrow, by our tests."], "structure": {"cell": {"a": 3.82, "c": 12.079}, "sites": [["Y", "4e", 0, 0, 0.3429], ["O", "4d", 0, 0.5, 0.25], ["Se", "2a", 0, 0, 0]], "relaxed_in": "r²SCAN", "starting_structure": "a calculated one from the Alexandria database"}, "values": {"electron_mass_mₑ": 2.8, "electron_masses_by_direction_mₑ": {"in the ab plane": 1.9, "along c": "over 50"}, "electron_density_of_states_mass_mₑ": 6.0, "effective_density_of_conduction_states_at_300_K_per_cm3": 3.7e+20, "conduction_bottom_at": "zone-boundary point k = (0.5, 0.5, 0)", "distance_to_the_next_conduction_band_eV": 1.48, "hole_mass_mₑ": 0.64, "hole_masses_by_direction_mₑ": {"in the ab plane": 0.45, "along c": 3.8}, "hole_density_of_states_mass_mₑ": 3.5, "effective_density_of_valence_states_at_300_K_per_cm3": 1.7e+20, "valence_top_at": "near k = (0.39, 0, 0)", "distance_to_the_next_valence_band_eV": 0.65}, "ground_state": {"method": "r²SCAN", "program": "dft", "energy_above_hull_meV_per_atom": 45, "magnetic_order": "none"}, "notes_on_the_results": {"notes": ["Electrons, whose edge lies at the zone-boundary point k = (0.5, 0.5, 0): 1.85 mₑ in the ab plane and 130 along c, with a harmonic mean of 2.76. Their density-of-states mass, with all bands and valleys, is 6.04 mₑ. At the edge's own wavevector, the next band lies 1.64 eV higher. Among the states within 0.1 eV of the edge, that vertical distance falls to about 1.48 eV.", "The remaining notes are on the crystal's structure and ground state.", "The crystal lies 45 meV per atom above another structure of this formula, one from the Materials Project in space group P-3m1."]}, "run_times": {"this_property": ["r²SCAN single point with band energies, 7 runs (5 atoms, 100 k-points): from 5 s (bands at 1 k-point) to 12 s (bands at 320 k-points) on 4 vCPUs, summing to 61 s.", "BoltzTraP2, band interpolation and Boltzmann transport (5 atoms, 3 bands, 806 irreducible k-points): 43 s on 4 vCPUs (AMD EPYC).", "Together these used 6.9 vCPU-minutes."]}}